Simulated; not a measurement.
{"formula": "La2YSi2", "space_group": "P4/mbm", "property": "relaxed structure and formation energy", "method": {"name": "r²SCAN", "program": "dft", "known_error": "On alloys and other crystals with few anions or none in our tests, it missed measured formation enthalpies by 0.05 eV per atom and volumes by 1.5% on average. Its competing phases and elements may have used one too. Put on one zero, their energies agreed within 0.13 meV per atom in nine of ten, but about one magnetic run in fifty ended in another state."}, "notes": ["A learned potential took the relaxation's first steps, and DFT finished it. No distortion of lower symmetry was looked for, except any that an order of spins or orbitals brings, so the crystal may be unstable against one.", "The hull is built from a list of measured and predicted phases of these elements, in the same method. Most of those were relaxed by a learned potential and then loosely by DFT, which in a few left the potential's cell as it was.", "In our tests the cohesive energies of 22 transition metals missed by 0.4 eV per atom on average, and a compound carries its elements' errors in proportion.", "The states at the Fermi level are averaged over about 0.1 eV.", "Our list of phases has no other structure of this formula, so none was compared."], "caution": "Some of these results are doubtful; see the notes after them.", "values": {"formation_energy_eV_per_atom": -0.759, "energy_above_hull_meV_per_atom": 0, "cohesive_energy_eV_per_atom": 5.02, "band_gap_eV": 0.0, "states_at_fermi_level_per_eV_per_atom": 0.62, "unenhanced_sommerfeld_coefficient_mJ_per_K2_per_mol_of_atoms": 1.45, "density_g_per_cm3": 5.19, "volume_Å3_per_atom": 27.07, "magnetic_order": "ferromagnetic", "kind_of_order_is_decided_in_this_method": false, "net_moment_μB_per_formula_unit": 0.6, "dimensions_of_bonding": 3, "is_polar": false, "nearest_neighbours_Å": {"Si–Si": 2.47, "Y–Si": 3.11, "La–Si": 3.23}, "neighbours": {"La": "6 Si at 3.23 Å, 4 Y at 3.64 Å and 5 La (1 at 3.86 and 4 at 4.02 Å)", "Y": "4 Si at 3.11 Å and 8 La at 3.64 Å", "Si": "1 Si at 2.47 Å, 2 Y at 3.11 Å and 6 La at 3.23 Å"}, "lowest_mixture_of_other_formulas": [{"formula": "La5Si3", "space_group": "I4/mcm", "share_of_atoms": 0.512, "formation_energy_eV_per_atom": -0.676, "structure_is_from": "the Materials Project"}, {"formula": "La2Y3Si4", "space_group": "P2_1/c", "share_of_atoms": 0.36, "formation_energy_eV_per_atom": -0.848, "structure_is_from": "Alexandria"}, {"formula": "Y5Si3", "space_group": "P6_3/mcm", "share_of_atoms": 0.128, "formation_energy_eV_per_atom": -0.784, "structure_is_from": "the Materials Project"}], "energy_above_that_mixture_meV_per_atom": -7}, "structure": {"cell": {"a": 7.717, "c": 4.545}, "sites": [["La", "4g", 0.1766, 0.6766, 0], ["Y", "2b", 0, 0, 0.5], ["Si", "4h", 0.3867, 0.8867, 0.5]], "relaxed_in": "r²SCAN", "before_relaxation": {"source": "a guess, made by putting other elements into another crystal's structure, and relaxing or resizing it with learned potentials", "space_group": "P4/mbm", "cell": {"a": 7.679, "c": 4.508}, "sites": [["La", "4g", 0.1766, 0.6766, 0], ["Y", "2b", 0, 0, 0.5], ["Si", "4h", 0.3856, 0.8856, 0.5]]}}, "notes_on_the_results": {"notes": ["The formation energy is relative to double hcp La, hcp Y (ferromagnetic in r²SCAN, unlike the real metal; the moments lower it by about 40 meV per atom) and diamond Si.", "The relaxed crystal is itself among the listed phases, one built by analogy with a form of La₂GdSi₂.", "The magnetic order is undecided, since the lowest states are too close to rank with confidence. DFT often gives a metal weak moments that the real one lacks, so this one's may not be real."]}, "run_times": {"relaxation_and_ground_state": ["The learned potential PET-MAD, first guess at the structure, which DFT may not use (10 atoms): 20 s on 4 vCPUs (Intel Xeon).", "r²SCAN single point, 6 runs (10 atoms): from 9 s (128 k-points, light settings) to 49 s (128 k-points, spin-polarised, light settings) on 4 vCPUs (AMD EPYC), summing to 2.2 min.", "r²SCAN single point, 4 runs (spin-polarised): from 12 s (20 atoms, 64 k-points, light settings) to 19 s (10 atoms, 350 k-points) on 16 vCPUs (AMD EPYC), summing to 60 s.", "r²SCAN relaxation, 2 runs (10 atoms): 13 s (350 k-points, 4 steps) and 16 s (144 k-points, spin-polarised, 5 steps) on 16 vCPUs (AMD EPYC).", "r²SCAN single point with band energies (10 atoms, 350 k-points, bands at 90 k-points, spin-polarised): 31 s on 16 vCPUs (AMD EPYC).", "Together these used 42 vCPU-minutes."]}}